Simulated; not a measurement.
{"formula": "SrAl2O4", "space_group": "P6_3", "property": "self-trapping of a carrier as a small polaron", "of": {"carrier": "electron"}, "method": {"name": "r²SCAN supercell at one k-point, searched from several distortions in PBEsol, with the carrier's self-interaction avoided by taking its energy from an orbital of the distorted, neutral cell and its forces from a run with a twentieth of it", "program": "VASP 6.6.1, with our DFT code for the permittivities", "known_error": "In 34 cases in oxides and halides, of which only three were free holes, it agreed with measurement on whether a carrier traps itself."}, "notes": ["A starting distortion around a single atom was calculated for Sr, and for no other element.", "Only a few of the crystal's bonds and sites were distorted, so a trap elsewhere isn't ruled out.", "The remaining notes are on the crystal's structure and ground state.", "A real form can lie above another if it is made at high pressure or temperature. DFT can also misrank two forms, as r²SCAN puts rutile above anatase, and hcp Co above bcc.", "The gap in r²SCAN is typically 20 to 30% too narrow, by our tests."], "caution": "The crystal's structure or ground state is in some doubt; see the notes after the results.", "structure": {"cell": {"a": 8.905, "c": 8.401}, "sites": [["Sr", "2a", 0, 0, 0], ["Sr", "2b", "1/3", "2/3", 0.0163], ["Sr", "2b", "1/3", "2/3", 0.478], ["Al", "6c", 0.016, 0.3391, 0.3122], ["Al", "6c", 0.0201, 0.3364, 0.7045], ["O", "6c", 0.0935, 0.5514, 0.2397], ["O", "6c", 0.0948, 0.3677, 0.5079], ["O", "6c", 0.1113, 0.231, 0.2202], ["O", "6c", 0.2081, 0.418, 0.8214]], "relaxed_in": "r²SCAN", "starting_structure": "a calculated one from the Materials Project"}, "values": {"trapping_energy_eV": 0.0}, "ground_state": {"method": "r²SCAN", "program": "our DFT code", "energy_above_hull_meV_per_atom": 7, "magnetic_order": "none"}, "notes_on_the_results": {"notes": ["The supercell has 126 atoms, and its images lie 12.2 Å apart. In that cell, at one mean-value k-point, away from Γ, VASP relaxed four starting distortions with PBEsol, in which none bound the electron, and then the likeliest of them with r²SCAN. In r²SCAN, at that k-point, the undistorted cell's lowest empty orbital is 63% on O, 23% on Sr and 14% on Al, counting only what lies within spheres about the atoms, which would miss much of it if it is s-like.", "No self-trapped electron was found. From the likeliest starting structure it spread too far to count as localised in both functionals, even when the forces that it exerts on the atoms were artificially increased. So the trapping energy is given as 0. A large polaron, wider than the cell, isn't ruled out.", "The remaining notes are on the crystal's structure and ground state.", "The crystal lies 7 meV per atom above another structure of this formula, a measured one (COD 2002284) in space group P2_1."]}, "run_times": {"this_property": ["Our DFT code, r²SCAN single point (42 atoms, 3×3×3 k-mesh): 24 s on 4 vCPUs (AMD EPYC).", "Our DFT code, r²SCAN DFPT Γ-point phonons, permittivity and Born charges with their ground state (42 atoms, 3×3×3 k-mesh, further k-points of its own for the field's response): 3.4 min on 16 vCPUs (AMD EPYC).", "pydefect, finite-size charge corrections: 4 s on 4 vCPUs (AMD EPYC)."]}}